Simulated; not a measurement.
{"series": "Core levels of the products of the adsorption of the methylchlorosilanes on bare Co(0001)", "what_changes": "the number of Cl", "about": "These values are gathered from the members' own records, and the series may have further members that aren't given here. A pair of members is compared in the methods that have both. The methods disagree on it if two put it in opposite orders, each by more than any stated margin, and it's otherwise too close to tell if one is within that margin. Signs are counted likewise. A percentage is null where the mean size is within the margin. Agreement between methods doesn't show that they're right.", "quantities": [{"quantity": "Si 2p3/2 binding energy from the Fermi level, in eV", "methods_and_checks": ["Plane-wave PAW DFT in VASP 6.6.1, as the difference of total energies with and without a core hole, corrected on a surface for the hole's periodic images. Each functional takes the same structure, which r²SCAN+rVV10 in our DFT code relaxed, mostly from a learned potential's proposal. Each element's binding energies are tied to one measured line, so the functionals' agreement on their size shows little, and it's their changes between members that test them. The runs have a frozen core, and on our test molecules r²SCAN's 2p shifts of Al, Si, P and S were on average 6 to 7% larger than all-electron PySCF's, by up to 0.6 eV, and some metals' were off by as large a share or more. A small shift whose initial- and final-state parts nearly cancel can be off by a larger one. A member with unlike atoms of an element gives the sort that its note names. Unless the quantity names an element, that atom can be of another element from one member to the next, as the one that binds comes first. Outside metals each face has its own zero, its vacuum level, so a change of binding energy between faces includes that of their potentials, and spectra wouldn't show it as it stands. Members can differ in their site and coverage, and their own records have the known errors."], "members": [{"member": "SiMe3Cl", "note": "2p3/2 of Si in C2H6Si, bonded to 2 C, and to 3 Co of the surface; its sort is unchecked against measurements", "r²SCAN": 99.16, "RPBE": 99.23, "PBEsol": 99.35}, {"member": "SiCl4", "note": "2p3/2 of Si in Cl2Si, bonded to 2 Cl, and to 2 Co of the surface; its sort is unchecked against measurements", "r²SCAN": 100.44, "RPBE": 100.47, "PBEsol": 100.54}], "agreement": {"margin": 0.1, "all methods": {"on_each_member's_sign": {"agree": 2, "disagree": 0}, "on_each_pair's_order": {"agree": 1, "disagree": 0}}, "RPBE against r²SCAN": {"on_each_member's_sign": {"agree": 2, "disagree": 0}, "on_each_pair's_order": {"agree": 1, "disagree": 0}, "mean_difference": 0.05, "mean_absolute_difference_as_percent_of_the_mean_size": 0.1, "mean_absolute_difference_in_changes_between_members_as_percent_of_their_mean_size": 3.1}, "PBEsol against r²SCAN": {"on_each_member's_sign": {"agree": 2, "disagree": 0}, "on_each_pair's_order": {"agree": 1, "disagree": 0}, "mean_difference": 0.145, "mean_absolute_difference_as_percent_of_the_mean_size": 0.1, "mean_absolute_difference_in_changes_between_members_as_percent_of_their_mean_size": 7.0}}}, {"quantity": "shift of the named atom's line from the free molecule's, in eV", "methods_and_checks": ["Plane-wave PAW DFT in VASP 6.6.1, as the difference of total energies with and without a core hole, corrected on a surface for the hole's periodic images. Each functional takes the same structure, which r²SCAN+rVV10 in our DFT code relaxed, mostly from a learned potential's proposal. Each element's binding energies are tied to one measured line, so the functionals' agreement on their size shows little, and it's their changes between members that test them. The runs have a frozen core, and on our test molecules r²SCAN's 2p shifts of Al, Si, P and S were on average 6 to 7% larger than all-electron PySCF's, by up to 0.6 eV, and some metals' were off by as large a share or more. A small shift whose initial- and final-state parts nearly cancel can be off by a larger one. A member with unlike atoms of an element gives the sort that its note names. Unless the quantity names an element, that atom can be of another element from one member to the next, as the one that binds comes first. Outside metals each face has its own zero, its vacuum level, so a change of binding energy between faces includes that of their potentials, and spectra wouldn't show it as it stands. Members can differ in their site and coverage, and their own records have the known errors."], "members": [{"member": "SiMe3Cl", "note": "2p3/2 of Si in C2H6Si, bonded to 2 C, and to 3 Co of the surface; counted from free SiMe3Cl's Si bonded to 3 C and Cl; its sort is unchecked against measurements", "r²SCAN": -2.74, "RPBE": -2.8, "PBEsol": -2.44}, {"member": "SiCl4", "note": "2p3/2 of Si in Cl2Si, bonded to 2 Cl, and to 2 Co of the surface; counted from free SiCl4's Si bonded to 4 Cl; its sort is unchecked against measurements", "r²SCAN": -4.75, "RPBE": -4.66, "PBEsol": -4.34}], "agreement": {"margin": 0.1, "all methods": {"on_each_member's_sign": {"agree": 2, "disagree": 0}, "on_each_pair's_order": {"agree": 1, "disagree": 0}}, "RPBE against r²SCAN": {"on_each_member's_sign": {"agree": 2, "disagree": 0}, "on_each_pair's_order": {"agree": 1, "disagree": 0}, "mean_difference": 0.015, "mean_absolute_difference_as_percent_of_the_mean_size": 2.0, "mean_absolute_difference_in_changes_between_members_as_percent_of_their_mean_size": 7.5}, "PBEsol against r²SCAN": {"on_each_member's_sign": {"agree": 2, "disagree": 0}, "on_each_pair's_order": {"agree": 1, "disagree": 0}, "mean_difference": 0.355, "mean_absolute_difference_as_percent_of_the_mean_size": 9.5, "mean_absolute_difference_in_changes_between_members_as_percent_of_their_mean_size": 5.5}}}, {"quantity": "Cl 2p3/2 binding energy from the Fermi level, in eV", "methods_and_checks": ["Plane-wave PAW DFT in VASP 6.6.1, as the difference of total energies with and without a core hole, corrected on a surface for the hole's periodic images. Each functional takes the same structure, which r²SCAN+rVV10 in our DFT code relaxed, mostly from a learned potential's proposal. Each element's binding energies are tied to one measured line, so the functionals' agreement on their size shows little, and it's their changes between members that test them. The runs have a frozen core, and on our test molecules r²SCAN's 2p shifts of Al, Si, P and S were on average 6 to 7% larger than all-electron PySCF's, by up to 0.6 eV, and some metals' were off by as large a share or more. A small shift whose initial- and final-state parts nearly cancel can be off by a larger one. A member with unlike atoms of an element gives the sort that its note names. Unless the quantity names an element, that atom can be of another element from one member to the next, as the one that binds comes first. Outside metals each face has its own zero, its vacuum level, so a change of binding energy between faces includes that of their potentials, and spectra wouldn't show it as it stands. Members can differ in their site and coverage, and their own records have the known errors."], "members": [{"member": "SiMe3Cl", "note": "2p3/2 of Cl, bonded to 3 Co of the surface; its sort is unchecked against measurements", "r²SCAN": 198.74, "RPBE": 198.75, "PBEsol": 198.79}, {"member": "SiCl4", "note": "2p3/2 of Cl, bonded to 3 Co of the surface; its sort is unchecked against measurements", "r²SCAN": 198.63, "RPBE": 198.67, "PBEsol": 198.7}], "agreement": {"margin": 0.1, "all methods": {"on_each_member's_sign": {"agree": 2, "disagree": 0}, "on_each_pair's_order": {"agree": 0, "disagree": 0, "too_close_to_tell": 1}}, "RPBE against r²SCAN": {"on_each_member's_sign": {"agree": 2, "disagree": 0}, "on_each_pair's_order": {"agree": 0, "disagree": 0, "too_close_to_tell": 1}, "mean_difference": 0.025, "mean_absolute_difference_as_percent_of_the_mean_size": 0.0, "mean_absolute_difference_in_changes_between_members_as_percent_of_their_mean_size": 27.3}, "PBEsol against r²SCAN": {"on_each_member's_sign": {"agree": 2, "disagree": 0}, "on_each_pair's_order": {"agree": 0, "disagree": 0, "too_close_to_tell": 1}, "mean_difference": 0.06, "mean_absolute_difference_as_percent_of_the_mean_size": 0.0, "mean_absolute_difference_in_changes_between_members_as_percent_of_their_mean_size": 18.2}}}, {"quantity": "shift from the substrate's own line, of a surface atom that the species has changed, in eV", "methods_and_checks": ["Plane-wave PAW DFT in VASP 6.6.1, as the difference of total energies with and without a core hole, corrected on a surface for the hole's periodic images. Each functional takes the same structure, which r²SCAN+rVV10 in our DFT code relaxed, mostly from a learned potential's proposal. Each element's binding energies are tied to one measured line, so the functionals' agreement on their size shows little, and it's their changes between members that test them. The runs have a frozen core, and on our test molecules r²SCAN's 2p shifts of Al, Si, P and S were on average 6 to 7% larger than all-electron PySCF's, by up to 0.6 eV, and some metals' were off by as large a share or more. A small shift whose initial- and final-state parts nearly cancel can be off by a larger one. A member with unlike atoms of an element gives the sort that its note names. Unless the quantity names an element, that atom can be of another element from one member to the next, as the one that binds comes first. Outside metals each face has its own zero, its vacuum level, so a change of binding energy between faces includes that of their potentials, and spectra wouldn't show it as it stands. Members can differ in their site and coverage, and their own records have the known errors."], "members": [{"member": "SiMe3Cl", "note": "2p3/2 of surface Co bonded to 9 Co, and to C of the species; its own record has a doubt; its sort is unchecked against measurements", "r²SCAN": -0.05, "RPBE": -0.13, "PBEsol": -0.14}, {"member": "SiCl4", "note": "2p3/2 of surface Co bonded to 9 Co, and to Si of the species; its own record has a doubt; its sort is unchecked against measurements", "r²SCAN": 0.02, "RPBE": 0.03, "PBEsol": 0.0}], "agreement": {"margin": 0.1, "all methods": {"on_each_member's_sign": {"agree": 0, "disagree": 0, "too_close_to_tell": 2}, "on_each_pair's_order": {"agree": 0, "disagree": 0, "too_close_to_tell": 1}}, "RPBE against r²SCAN": {"on_each_member's_sign": {"agree": 0, "disagree": 0, "too_close_to_tell": 2}, "on_each_pair's_order": {"agree": 0, "disagree": 0, "too_close_to_tell": 1}, "mean_difference": -0.035, "mean_absolute_difference_as_percent_of_the_mean_size": null, "mean_absolute_difference_in_changes_between_members_as_percent_of_their_mean_size": null}, "PBEsol against r²SCAN": {"on_each_member's_sign": {"agree": 0, "disagree": 0, "too_close_to_tell": 2}, "on_each_pair's_order": {"agree": 0, "disagree": 0, "too_close_to_tell": 1}, "mean_difference": -0.055, "mean_absolute_difference_as_percent_of_the_mean_size": null, "mean_absolute_difference_in_changes_between_members_as_percent_of_their_mean_size": null}}}]}